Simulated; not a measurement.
{"series": "Scattering at TiAl(111), with one point defect in a cell", "what_changes": "the defect", "about": "These values are gathered from the members' own records, and the series may have further members that aren't given here. A pair of members is compared in the methods that have both. The methods disagree on it if two put it in opposite orders, each by more than any stated margin, and it's otherwise too close to tell if one is within that margin. Signs are counted likewise. A percentage is null where the mean size is within the margin. Agreement between methods doesn't show that they're right.", "quantities": [{"quantity": "drift_lost", "methods_and_checks": ["Plane-wave PAW DFT in the DFT code gave the probabilities with which the face reflects each Bloch state at the Fermi level of a half-infinite crystal into each other one. Boltzmann's equation then gave what that costs a current along the face, with the crystal's own band velocities and one mean free path for all states. Nothing is fitted. Structures were relaxed in r²SCAN (with rVV10 under a sheet), in cells about 1 nm wide, but for steps and ordered layers. A learned potential first relaxed any defects and roughness, and annealed or melted any cover that was laid at random, which may have ordered. All methods share those structures. Faces and their endings were chosen by their geometry, and not by their energies. drift_lost is 0 for a face that keeps every electron's velocity along it, and 1 for a diffuse one, and it passes 1 where electrons are turned back. One minus it is the specularity that gives a thick film the same resistivity under Fuchs' boundary condition on this crystal's own Fermi surface. That isn't the one that the free-electron formula would fit, nor the share that keeps its wavevector. The added resistivity times the thickness is for one such face on a film that is much thicker than the mean free path, and doesn't depend on that path. Both are means over the current's directions in the face, unless one is named. A point defect's cross-section is the rise in drift_lost over the flat bare face's, times the area for each defect. The atoms are frozen. Left out are roughness on scales beyond the cell, any conduction by surface states or by a covering layer itself, collisions while an electron lingers at the face, and a thin film's own quantised bands. This method missed its lab check. The main method differed from 14 measured rises in resistivity of thin single-crystal films, of 6 elemental metals, by a factor of 1.8 on average (all too low), with a guessed roughness or cover and the other face diffuse. In the one magnet it was over fourfold too low. It differed from 12 measured effects of covering or roughening a face by a factor of 2.0 on average, and on differences between one metal's covers did hardly better than predicting none. Nearly all of those measurements are from one laboratory. No compound has a firm check. Earlier calculations of scattering at faces missed too. For adsorbates in eight small cells, a cutoff of 570 eV, a thicker slab and a denser self-consistent mesh each moved drift_lost by at most 1.5%, four times the summed k-points by at most 3% (but one bare face's by 7%), and a deeper and finer relaxation by at most 6%. Cells 1.5 times as wide moved it by at most 3% for four rough faces and by +13% for an oxidised one, and raised four lone adsorbates' cross-sections by 0 to 23%. A smearing of 0.2 eV can itself change a face's reflections. Quantum wave packets, in tight-binding models fitted to DFT, were run on wide unrelaxed films 4 to 10 nm thick, with a lifetime of 15 fs. Their rise over the bulk's resistivity was the following multiple of this model's for the same finite film: 1.07 to 1.4 for rough Cu(111) and Cu(100), 1.4 to 1.6 for rough Rh(111), 1.6 to 2.4 for rough Mo(100), 0.8 to 0.9 for flat Cu(111), 1.2 to 1.3 for flat Rh(111), and 1.6 to 1.9 for flat Mo(100). On flat Cu(100) they gave a rise of 2 to 4%, where this model gives under 0.5%."], "members": [{"member": "flat and bare", "r²SCAN": 0.826, "PBEsol": 0.845, "LAK": 0.808}, {"member": "one adsorbed C in the cell", "note": "It has one in each 111 Å².", "r²SCAN": 0.912, "PBEsol": 0.923, "LAK": 0.914}, {"member": "one adsorbed Cl in the cell", "note": "It has one in each 111 Å².", "r²SCAN": 0.827, "PBEsol": 0.852, "LAK": 0.818}, {"member": "one adsorbed F in the cell", "note": "It has one in each 111 Å².", "r²SCAN": 0.847, "PBEsol": 0.872, "LAK": 0.831}, {"member": "one adsorbed H in the cell", "note": "It has one in each 111 Å².", "r²SCAN": 0.842, "PBEsol": 0.861, "LAK": 0.83}, {"member": "one adsorbed N in the cell", "note": "It has one in each 111 Å².", "r²SCAN": 0.88, "PBEsol": 0.89, "LAK": 0.877}, {"member": "one adsorbed O in the cell", "note": "It has one in each 111 Å².", "r²SCAN": 0.861, "PBEsol": 0.884, "LAK": 0.85}], "agreement": {"margin": 0.02, "all methods": {"on_each_member's_sign": {"agree": 7, "disagree": 0}, "on_each_pair's_order": {"agree": 12, "disagree": 0, "too_close_to_tell": 9}}, "PBEsol against r²SCAN": {"on_each_member's_sign": {"agree": 7, "disagree": 0}, "on_each_pair's_order": {"agree": 12, "disagree": 0, "too_close_to_tell": 9}, "mean_difference": 0.0189, "mean_absolute_difference_as_percent_of_the_mean_size": 2.2, "mean_absolute_difference_in_changes_between_members_as_percent_of_their_mean_size": 20.1}, "LAK against r²SCAN": {"on_each_member's_sign": {"agree": 7, "disagree": 0}, "on_each_pair's_order": {"agree": 13, "disagree": 0, "too_close_to_tell": 8}, "mean_difference": -0.00957, "mean_absolute_difference_as_percent_of_the_mean_size": 1.2, "mean_absolute_difference_in_changes_between_members_as_percent_of_their_mean_size": 23.2}}}]}